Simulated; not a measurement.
{"formula": "NaSr3Y(PO4)3F", "space_group": "P-3", "property": "refractive index and optical absorption", "method": {"name": "r²SCAN by independent particles, moved to HSE06's gap, without excitons, local fields, phonons or spin–orbit coupling", "program": "dft", "known_error": "In our tests on 54 crystals with direct gaps over 1.2 eV, it missed the refractive index measured below the gap by 3% on average, while Abbe numbers were about a quarter too high, and absorption near the edge was often only half the measured."}, "notes": ["The onsets share the error of HSE06's gap. In our tests on 19 crystals other than halides to which it gave over 6 eV, HSE06 missed the measured gap, mostly an edge of absorption, by 0.65 eV on average, and was usually too narrow.", "The remaining notes are on the crystal's structure and ground state.", "The gap in r²SCAN is typically 20 to 30% too narrow, by our tests."], "values": {"refractive_index_at_long_wavelengths": 1.64, "electronic_permittivity": 2.7, "refractive_index_at_589_nm": 1.66, "refractive_index_at_589_nm_by_polarisation": {"across c": 1.66, "along c": 1.65}, "birefringence_at_long_wavelengths": 0.011, "birefringence_at_589_nm": 0.011, "abbe_number": 74, "onset_of_direct_absorption_at_1_per_μm_eV": 8.15, "onset_above_band_gap_eV": 0.87, "onset_of_direct_absorption_at_10_per_μm_eV": 8.45, "direct_absorption_at_589_nm_per_μm": 0, "efficiency_of_an_ideal_solar_cell_0.5_μm_thick_by_direct_absorption_percent": 0.0}, "structure": {"cell": {"a": 9.524, "c": 7.118}, "sites": [["Na", "2d", "1/3", "2/3", 0.0241], ["Sr", "6g", 0.0218, 0.2595, 0.2397], ["Y", "2d", "1/3", "2/3", 0.5241], ["P", "6g", 0.031, 0.407, 0.7386], ["O", "6g", 0.0438, 0.3035, 0.8953], ["O", "6g", 0.1075, 0.3803, 0.5595], ["O", "6g", 0.1332, 0.5907, 0.7766], ["O", "6g", 0.1489, 0.6446, 0.2873], ["F", "2c", 0, 0, 0.2888]], "relaxed_in": "r²SCAN", "starting_structure": "a calculated one from the Materials Cloud three-dimensional crystals database, as copied in the data set Massive Atomic Diversity"}, "ground_state": {"method": "r²SCAN", "program": "dft", "energy_above_hull_meV_per_atom": 0, "magnetic_order": "none"}, "notes_on_the_results": {"notes": ["Every transition is moved up by 1.09 eV, which makes the least direct gap 7.32 eV, as in HSE06. The band gap in HSE06 is 7.28 eV, and without phonons nothing is absorbed between the two.", "The transition across r²SCAN's least direct gap, at Γ, is forbidden or nearly so: its Kane energy 2|p|²/m is under 0.01 eV. The first transition at that point whose mean Kane energy is 1 eV or more lies 1.14 eV higher.", "Direct absorption that is under 1 per μm, but can still matter in a thick piece, begins at the least direct gap of 7.32 eV.", "Some polarisation reaches 1 per μm at 8.12 eV, and at 8.27 eV all of them do, a spread of 0.15 eV. By axis, it is first reached at 8.12 eV across c and 8.27 eV along c.", "Up to 14 eV, the mean ε₂, smoothed by 0.1 eV, has peaks of 2.3 at 9.0 eV and 3.3 at 10.7 eV."]}, "run_times": {"this_property": ["HSE06 single point with band energies (42 atoms, 12 k-points, bands at 3 k-points): 50 s on 16 vCPUs (AMD EPYC).", "r²SCAN single point with independent-particle optics (42 atoms, 36 k-points, 314 bands, k·p interpolation between the k-points): 58 s on 16 vCPUs (AMD EPYC).", "r²SCAN single point with independent-particle optics (42 atoms, 36 k-points, 1 k-point for the optics, 124 empty bands): 31 s on 16 vCPUs (AMD EPYC).", "Together these used 37 vCPU-minutes."]}}